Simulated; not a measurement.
{"material": "amorphous SiO₂/largely crystalline HfO₂ with an oxide layer of 75% Dy and 25% Ce", "family": "dipole layers between amorphous silica and largely crystalline hafnia", "design": {"dopant": "Ce", "codopant": "Dy", "share": 75}, "added_cations_1e14_per_cm2": {"Ce": 1.81, "Dy": 5.44}, "method": "Learned potentials made this structure. NEP89 quenched the two films, and PET-MAD relaxed them, and then, with every mass set to 25 u, melted the middle of the stack at 5000 K, held it at 3200 K for 4.5 ps, cooled it to 1400 K in 9 ps and then to 100 K, and relaxed it. r²SCAN in our DFT code at 500 eV (PAW, Γ point, dipole correction) then relaxed it for up to 12 steps, towards 0.12 eV/Å. Atoms tagged 0 stayed where the potentials put them, and those tagged 2 moved as one body. The undoped stacks' and crystalline oxides' values were calculated beforehand in our DFT code, with the same PAW files. A threshold shift is the vacuum step of a blank, which is the same stack with a layer of HfO₂, less this stack's. The learned potential is poor for open 4f shells, so it melted Y in place of Dy, and only the DFT relaxation tells the two apart. There Dy is trivalent, with its 4f electrons held in the core, so their levels are left out of the gap.", "check_against_measurements": "This method missed its check: for six elements, differences between mean shifts were 0.32 V off, where 0.25 was allowed and predicting no change gives 0.44. That supports a large change's direction, and not its size. The other quantities are unchecked. No measured shift was compared for Ce. Measured with Dy alone, in other stacks: about −0.25 V from a 1 nm cap, of which an unknown share reached the interface (Van Elshocht et al., Journal of Vacuum Science and Technology B 27, 209, 2009).", "limits": "There is no silicon channel, gate metal or fixed charge, and the layer was put at the interface by hand. The potentials have no explicit long-range electrostatics. PET-MAD's energies favour large dipoles more than r²SCAN's do, so it probably exaggerates differences between layers. The slab's free faces can set its gap. The melt's height is fixed by an assumed volume for each oxide, which the added thickness mostly repeats.", "note": "This is one small glass. Its step scatters from glass to glass by 0.6 to 1.2 V, depending on the layer, so only the mean of many is a prediction. A state's shares are as our DFT code divides it among the atoms, and another division would give other shares.", "caution": "Some of these results are doubtful; see the notes after them.", "zero_of_the_shifts": "The blank only adds HfO₂ to HfO₂, which should shift nothing, yet its vacuum step lies 0.26 ± 0.05 V from that of the stack with no layer, for an unknown cause. So the zero of these shifts is unsure by about that much, and those from the blank were mostly more negative than the measured ones.", "threshold_shift_of_all_cells_V": {"mean": -0.515, "standard_error": 0.065, "cells": 123, "mean_from_the_stack_with_no_layer": -0.246}, "r2SCAN": {"vacuum_step_hafnia_less_silica_eV": -1.708, "slab_gap_eV": 1.141, "highest_filled_state_shares": {"O": 0.93, "Si": 0.03, "Hf": 0.01, "Ce": 0.01, "Dy": 0.01}, "lowest_empty_state_shares": {"O": 0.03, "Si": 0.0, "Hf": 0.0, "Ce": 0.97, "Dy": 0.0}, "threshold_shift_V": 0.138, "largest_force_left_eV_per_angstrom": 0.674, "dopants": {"Ce": {"effective_coordination_number": 3.71, "oxygen_bond_angstrom": 2.148, "share_of_its_oxygens_on_Si": 0.33, "share_of_its_oxygens_on_Hf": 0.67}, "Dy": {"effective_coordination_number": 5.69, "oxygen_bond_angstrom": 2.281, "share_of_its_oxygens_on_Si": 0.39, "share_of_its_oxygens_on_Hf": 0.57}}, "Si_O_Si_bridges": 41, "oxygens_on_one_Si": 14, "O_O_bonds": 0}, "structure_from_the_learned_potentials": {"cell_angstrom": [10.5, 10.5, 29.0], "elements": "O Si Si O O Si Si O O Si O O O O O O Si Si O O O O O Si O O O O O Si O O Si Si Si O O O O O Si O Si O O Si O Si O O O O O O Si Si Si O Si O Si O O O O O Si Si Si O O O O O O O Hf O O Hf Hf O Hf O Hf O O Hf O O O Hf O O Hf O Hf O O Hf O O O O Hf O O O Hf Hf O O O Hf O Hf O Hf O O O Hf O Hf O Hf O O O Hf O O Hf O O Hf O Hf O O O Hf O O O O O O O Ce Ce Dy Dy Dy O O O O O Dy O O Dy O Dy", "tags": "011101101001001000001100111100000101100011010011010001100011010011011000122121121211212112122221111211222212211222212111211221121211122122112122111111111111111111111", "positions_angstrom": [[3.617, 1.126, 7.225], [0.202, 0.768, 11.478], [7.951, 9.893, 14.845], [7.791, 0.491, 10.049], [2.63, 7.328, 5.399], [6.772, 4.678, 10.736], [3.018, 1.238, 11.292], [6.095, 4.151, 5.636], [9.942, 4.08, 12.75], [1.507, 3.139, 6.021], [9.418, 0.23, 5.852], [1.954, 8.257, 9.838], [2.141, 4.634, 5.782], [0.182, 6.115, 5.844], [6.145, 3.279, 10.101], [10.441, 2.784, 5.689], [6.279, 2.517, 5.826], [1.749, 6.162, 6.175], [7.219, 9.412, 6.704], [8.988, 1.961, 7.775], [3.171, 10.128, 11.313], [9.572, 1.101, 12.561], [2.459, 2.173, 5.125], [8.832, 9.543, 6.805], [7.643, 1.037, 14.585], [5.372, 8.276, 11.076], [0.063, 5.738, 10.701], [4.079, 2.669, 19.884], [9.32, 8.074, 6.409], [2.61, 7.685, 8.494], [4.846, 8.746, 6.165], [6.202, 2.205, 7.425], [6.778, 5.261, 6.626], [0.528, 5.099, 12.097], [9.443, 6.507, 6.78], [10.302, 1.216, 9.977], [7.707, 9.004, 13.509], [1.699, 2.822, 7.616], [9.465, 6.393, 8.412], [7.808, 2.2, 5.374], [2.306, 6.384, 13.037], [5.817, 5.9, 10.278], [3.26, 8.761, 5.942], [2.167, 5.069, 12.01], [5.09, 1.649, 5.109], [9.194, 1.832, 6.15], [3.035, 1.693, 9.753], [2.053, 8.955, 11.284], [9.324, 9.931, 8.304], [8.261, 4.845, 10.124], [3.969, 6.852, 8.808], [2.619, 8.9, 7.42], [6.53, 4.688, 8.126], [2.475, 7.846, 12.373], [3.816, 2.187, 13.889], [3.077, 2.262, 8.252], [6.088, 8.315, 7.072], [6.265, 6.781, 6.581], [9.163, 6.183, 9.986], [0.613, 9.675, 11.579], [3.602, 1.123, 5.594], [4.116, 1.889, 12.308], [8.343, 5.433, 6.281], [1.749, 6.509, 7.782], [8.5, 7.41, 10.803], [0.61, 6.297, 13.313], [5.746, 3.326, 8.503], [8.998, 0.851, 9.05], [5.24, 7.324, 9.795], [5.972, 8.356, 8.704], [3.092, 10.142, 5.092], [4.138, 3.494, 8.352], [9.397, 9.599, 15.582], [0.187, 7.932, 21.885], [0.236, 9.684, 23.84], [9.317, 9.655, 19.84], [1.602, 9.682, 22.365], [6.805, 9.7, 16.042], [2.078, 2.92, 16.583], [6.85, 2.675, 22.383], [10.354, 7.94, 19.8], [5.439, 0.93, 21.895], [7.841, 2.72, 18.65], [4.048, 6.154, 19.949], [9.442, 4.426, 23.475], [3.752, 4.49, 18.019], [8.294, 9.679, 23.905], [10.367, 4.437, 19.875], [9.227, 6.163, 20.039], [7.962, 4.425, 22.096], [6.569, 4.447, 18.268], [6.85, 6.176, 22.383], [3.037, 9.68, 23.899], [8.296, 6.179, 23.905], [1.601, 2.681, 22.362], [6.513, 7.721, 18.263], [5.143, 7.945, 19.724], [1.183, 4.368, 18.413], [9.261, 2.725, 20.107], [6.854, 9.677, 22.379], [6.522, 9.744, 20.089], [1.33, 9.688, 20.177], [5.48, 2.675, 23.856], [5.435, 4.425, 21.897], [1.6, 6.182, 22.365], [2.716, 7.932, 22.081], [10.244, 2.397, 15.302], [7.965, 7.927, 22.092], [9.44, 7.928, 23.475], [5.149, 4.456, 19.734], [6.573, 6.132, 20.261], [5.436, 7.921, 21.896], [8.295, 2.675, 23.908], [9.442, 0.929, 23.474], [5.481, 6.174, 23.856], [8.923, 2.461, 13.878], [0.185, 4.43, 21.883], [5.201, 0.9, 19.714], [1.278, 0.972, 18.243], [3.312, 6.116, 14.216], [0.238, 2.681, 23.84], [2.519, 2.688, 18.565], [6.586, 2.656, 20.244], [4.184, 4.429, 23.477], [5.48, 9.678, 23.846], [2.498, 6.206, 18.488], [1.302, 6.195, 20.21], [2.719, 0.93, 22.079], [4.984, 2.863, 14.849], [4.184, 7.928, 23.477], [9.076, 4.396, 18.068], [3.687, 7.917, 18.19], [10.369, 0.916, 19.745], [2.715, 4.434, 22.081], [0.236, 6.179, 23.841], [2.535, 9.65, 18.455], [0.19, 0.935, 21.883], [4.185, 0.928, 23.476], [4.019, 9.733, 19.905], [1.309, 2.643, 20.244], [7.967, 0.928, 22.088], [7.773, 6.165, 18.606], [3.038, 2.68, 23.892], [3.038, 6.182, 23.896], [9.459, 6.24, 15.505], [8.158, 4.097, 14.794], [3.601, 0.754, 14.715], [9.139, 7.701, 17.992], [9.017, 1.137, 18.169], [8.368, 5.827, 13.7], [1.488, 1.034, 15.672], [3.436, 4.512, 15.614], [7.826, 9.646, 18.124], [7.325, 9.191, 11.26], [2.51, 3.08, 14.147], [7.0, 4.764, 12.357], [6.422, 1.252, 18.05], [3.826, 0.874, 17.895], [1.711, 5.959, 16.516], [5.455, 0.954, 16.045], [1.186, 7.942, 18.291], [1.825, 9.605, 16.396], [0.209, 7.911, 16.26], [1.547, 1.6, 11.889], [0.034, 4.414, 16.364]]}, "structure_after_r2SCAN": {"cell_angstrom": [10.5, 10.5, 29.0], "elements": "O Si Si O O Si Si O O Si O O O O O O Si Si O O O O O Si O O O O O Si O O Si Si Si O O O O O Si O Si O O Si O Si O O O O O O Si Si Si O Si O Si O O O O O Si Si Si O O O O O O O Hf O O Hf Hf O Hf O Hf O O Hf O O O Hf O O Hf O Hf O O Hf O O O O Hf O O O Hf Hf O O O Hf O Hf O Hf O O O Hf O Hf O Hf O O O Hf O O Hf O O Hf O Hf O O O Hf O O O O O O O Ce Ce Dy Dy Dy O O O O O Dy O O Dy O Dy", "tags": "011101101001001000001100111100000101100011010011010001100011010011011000122121121211212112122221111211222212211222212111211221121211122122112122111111111111111111111", "positions_angstrom": [[3.617, 1.126, 7.225], [0.136, 0.927, 11.45], [7.51, 10.11, 14.449], [7.686, 0.605, 9.943], [2.63, 7.328, 5.399], [6.774, 4.559, 10.673], [2.945, 1.396, 11.269], [6.095, 4.151, 5.636], [9.692, 4.801, 13.128], [1.507, 3.139, 6.021], [9.418, 0.23, 5.852], [1.996, 8.309, 9.858], [2.141, 4.634, 5.782], [0.182, 6.115, 5.844], [6.181, 3.175, 10.05], [10.441, 2.784, 5.689], [6.279, 2.517, 5.826], [1.749, 6.162, 6.175], [7.219, 9.412, 6.704], [8.988, 1.961, 7.775], [3.187, 10.309, 11.241], [9.537, 1.409, 12.523], [2.459, 2.173, 5.125], [8.832, 9.543, 6.805], [7.187, 1.156, 13.906], [5.179, 8.231, 11.046], [-0.192, 6.27, 10.953], [3.23, 2.775, 19.504], [9.32, 8.074, 6.409], [2.61, 7.685, 8.494], [4.846, 8.746, 6.165], [6.202, 2.205, 7.425], [6.778, 5.261, 6.626], [0.271, 5.789, 12.414], [9.443, 6.507, 6.78], [10.225, 1.282, 9.948], [7.343, 9.042, 13.235], [1.699, 2.822, 7.616], [9.465, 6.393, 8.412], [7.808, 2.2, 5.374], [2.244, 6.864, 13.218], [5.786, 5.828, 10.411], [3.26, 8.761, 5.942], [1.886, 5.604, 12.217], [5.09, 1.649, 5.109], [9.194, 1.832, 6.15], [2.967, 1.771, 9.738], [2.065, 9.143, 11.241], [9.324, 9.931, 8.304], [8.264, 4.929, 10.184], [3.969, 6.852, 8.808], [2.619, 8.9, 7.42], [6.53, 4.688, 8.126], [2.57, 8.234, 12.462], [3.249, 2.436, 13.768], [3.077, 2.262, 8.252], [6.088, 8.315, 7.072], [6.265, 6.781, 6.581], [9.024, 6.353, 9.965], [0.602, 9.843, 11.567], [3.602, 1.123, 5.594], [3.94, 2.152, 12.299], [8.343, 5.433, 6.281], [1.749, 6.509, 7.782], [8.124, 7.557, 10.532], [0.557, 7.032, 13.574], [5.746, 3.326, 8.503], [8.961, 0.867, 9.011], [5.225, 7.262, 9.79], [5.972, 8.356, 8.704], [3.092, 10.142, 5.092], [4.138, 3.494, 8.352], [9.016, 9.941, 15.129], [-0.682, 8.065, 21.489], [-0.634, 9.816, 23.444], [8.492, 9.796, 19.48], [0.732, 9.814, 21.969], [6.342, 9.974, 15.62], [1.276, 3.006, 16.187], [5.981, 2.807, 21.987], [9.52, 8.074, 19.377], [4.57, 1.062, 21.499], [7.015, 2.858, 18.24], [3.218, 6.281, 19.59], [8.573, 4.558, 23.079], [2.928, 4.593, 17.734], [7.425, 9.812, 23.509], [9.519, 4.574, 19.466], [8.383, 6.304, 19.656], [7.092, 4.557, 21.7], [5.74, 4.594, 17.868], [5.981, 6.308, 21.987], [2.168, 9.812, 23.503], [7.427, 6.312, 23.509], [0.732, 2.813, 21.966], [5.683, 7.871, 17.852], [4.33, 8.065, 19.34], [0.367, 4.491, 18.024], [8.402, 2.87, 19.708], [5.984, 9.809, 21.982], [5.696, 9.861, 19.718], [0.487, 9.808, 19.79], [4.611, 2.808, 23.459], [4.565, 4.557, 21.501], [0.731, 6.314, 21.968], [1.847, 8.065, 21.685], [9.453, 2.561, 14.992], [7.095, 8.059, 21.695], [8.571, 8.06, 23.079], [4.328, 4.571, 19.354], [5.735, 6.279, 19.853], [4.567, 8.053, 21.5], [7.426, 2.807, 23.512], [8.573, 1.061, 23.078], [4.612, 6.306, 23.46], [8.246, 2.743, 13.394], [-0.685, 4.563, 21.487], [4.365, 1.027, 19.349], [0.451, 1.067, 17.847], [3.272, 6.48, 14.354], [-0.632, 2.814, 23.444], [1.67, 2.797, 18.175], [5.743, 2.804, 19.837], [3.314, 4.562, 23.081], [4.61, 9.81, 23.45], [1.685, 6.346, 18.155], [0.444, 6.336, 19.814], [1.849, 1.062, 21.683], [4.369, 2.873, 14.926], [3.314, 8.061, 23.081], [8.267, 4.55, 17.67], [2.883, 8.043, 17.829], [9.531, 1.055, 19.348], [1.845, 4.566, 21.685], [-0.633, 6.312, 23.445], [1.725, 9.775, 18.107], [-0.68, 1.067, 21.487], [3.315, 1.06, 23.079], [3.19, 9.849, 19.558], [0.447, 2.766, 19.84], [7.098, 1.06, 21.692], [6.967, 6.315, 18.206], [2.168, 2.813, 23.496], [2.168, 6.315, 23.5], [8.71, 6.503, 15.182], [7.536, 4.286, 14.697], [2.746, 0.987, 14.404], [8.326, 7.86, 17.604], [8.204, 1.275, 17.779], [7.565, 5.996, 13.64], [0.541, 1.108, 15.257], [2.851, 4.688, 15.481], [7.026, 9.771, 17.812], [7.052, 9.321, 11.039], [2.115, 3.539, 13.828], [6.995, 4.182, 12.267], [5.608, 1.336, 17.698], [3.032, 0.952, 17.566], [1.034, 6.068, 16.162], [4.545, 0.864, 15.815], [0.386, 8.075, 17.873], [1.198, 9.744, 16.009], [-0.294, 8.031, 15.737], [1.472, 1.755, 11.834], [-0.692, 4.526, 15.95]]}, "notes_on_the_results": {"known_limit": "Where our DFT code holds a lanthanide's 4f shell in the core, it uses pslibrary's PAW files with an added f projector. That projector was set by agreement with VASP, so a repeat in VASP isn't wholly independent. "}, "run_times": ["melt and quench of 2 cells with the learned potential PET-MAD, 64 runs (165 atoms): 2,135 to 6,013 s each on 4 vCPUs (AMD EPYC, Intel Xeon).", "r²SCAN relaxation in our DFT code, 128 runs (165 atoms): 300 to 4,334 s each on 16 vCPUs (AMD EPYC, Intel Xeon).", "HSE06 single point in our DFT code, 4 runs (165 atoms): 596 to 1,143 s each on 16 vCPUs (AMD EPYC, Intel Xeon)."]}